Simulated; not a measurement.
{"formula": "GaAlN2", "space_group": "I-42d", "property": "relaxed structure and formation energy", "method": {"name": "r²SCAN", "program": "dft", "known_error": "On compounds other than oxides and halides in our tests, it missed measured formation enthalpies by 0.06 eV per atom and volumes by 1.6% on average. Its competing phases and elements may have used one too. Put on one zero, their energies agreed within 0.13 meV per atom in nine of ten, but about one magnetic run in fifty ended in another state."}, "notes": ["A learned potential took the relaxation's first steps, and DFT finished it. No distortion of lower symmetry was looked for, except any that an order of spins or orbitals brings, so the crystal may be unstable against one.", "The hull is built from a list of measured and predicted phases of these elements, in the same method. Most of those were relaxed by a learned potential and then loosely by DFT, which in a few left the potential's cell as it was.", "The formation energy is relative to α-Ga, fcc Al and N₂ molecules.", "The gap in r²SCAN is typically 20 to 30% too narrow, by our tests."], "structure": {"cell": {"a": 4.432, "c": 8.871}, "sites": [["Ga", "4a", 0, 0, 0], ["Al", "4b", 0, 0, 0.5], ["N", "8d", 0.2626, 0.25, 0.125]], "relaxed_in": "r²SCAN", "before_relaxation": {"source": "a calculated one from the Alexandria database", "space_group": "I-42d", "cell": {"a": 4.471, "c": 8.947}, "sites": [["Ga", "4a", 0, 0, 0], ["Al", "4b", 0, 0, 0.5], ["N", "8d", 0.2634, 0.25, 0.125]]}}, "values": {"formation_energy_eV_per_atom": -1.128, "energy_above_hull_meV_per_atom": 14, "cohesive_energy_eV_per_atom": 5.13, "band_gap_eV": 3.43, "gap_is_direct": true, "least_direct_gap_eV": 3.43, "density_g_per_cm3": 4.75, "volume_Å3_per_atom": 10.89, "magnetic_order": "none", "dimensions_of_bonding": 3, "is_polar": false, "nearest_neighbours_Å": {"Al–N": 1.89, "Ga–N": 1.95}, "neighbours": {"Ga": "4 N at 1.95 Å [GaN₄ tetrahedron]", "Al": "4 N at 1.89 Å [AlN₄ tetrahedron]", "N": "2 Al at 1.89 Å and 2 Ga at 1.95 Å"}, "shortest_distances_of_other_pairs_Å": {"Ga–Al": 3.13, "Ga–Ga": 3.13, "Al–Al": 3.13}, "lowest_mixture_of_other_formulas": [{"formula": "AlN", "space_group": "P6_3mc", "share_of_atoms": 0.5, "formation_energy_eV_per_atom": -1.631, "structure_is_from": "the Materials Project"}, {"formula": "GaN", "space_group": "P6_3mc", "share_of_atoms": 0.5, "formation_energy_eV_per_atom": -0.653, "structure_is_from": "the Materials Project"}], "energy_above_that_mixture_meV_per_atom": 14}, "notes_on_the_results": {"notes": ["Through its 4 N, Ga shares corners with 4 Ga (Ga–N–Ga 107°) and 8 Al. Through its 4 N, Al shares corners with 8 Ga and 4 Al (Al–N–Al 112°).", "Another structure of this formula, one from the Materials Project in space group P3m1, lies 6 meV per atom below the crystal. That structure has a formation energy of −1.134 eV per atom and 10.9 Å³ per atom, and is listed with 4 atoms in its primitive cell. On its own mesh of k-points, that structure's gap is 3.4 eV in r²SCAN.", "No moments survive from a start with parallel spins.", "The band gap is direct, at Γ."]}, "run_times": {"relaxation_and_ground_state": ["The learned potential PET-MAD, first guess at the structure, which DFT may not use (8 atoms): 14 s on 4 vCPUs (AMD EPYC).", "r²SCAN single point, 2 runs (8 atoms): 5 s (432 k-points) and 6 s (5×5×5 k-mesh, spin-polarised) on 4 vCPUs (AMD EPYC).", "r²SCAN relaxation (8 atoms, 5×5×5 k-mesh, 5 steps): 6 s on 4 vCPUs (AMD EPYC).", "r²SCAN single point with band energies, 2 runs (8 atoms, 5×5×5 k-mesh): 5 s (bands at 3 k-points) and 6 s (bands at 70 k-points) on 4 vCPUs (AMD EPYC).", "Together these used 2.8 vCPU-minutes."]}}